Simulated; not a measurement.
{"formula": "K4Nb6O17", "space_group": "Pnma", "property": "the electronic and static permittivities, Born charges and optical vibrations at Γ", "method": {"name": "the dielectric response, starting from the crystal as relaxed in RPBE", "program": "our DFT code", "run_in": "RPBE", "as_run": ["Our DFT code calculated the response to a field and the vibrations at Γ by perturbation theory in RPBE, for the relaxed crystal."], "by_quantity": ["birefringence: RPBE, of the electrons alone, at long wavelengths; in size", "refractive index: RPBE, of the electrons alone, at long wavelengths"], "in_general": "Perturbation theory gives the electronic permittivity and, except in most magnets, the Born charges. Where it can't take the ground state's functional, another stands in. Harmonic vibrations give the ions' part. Against measurements, r²SCAN's electronic permittivity was typically 5% off (HSE06's 2%), at worst 31% high or 66% low, and the top frequency 3%. Across 120 crystals, r²SCAN's static permittivity was typically 4% off below 20, and 21% above. Our DFT code gives the electrons' response and force constants. A repeat uses VASP. Our own scripts take slopes where runs give only forces or Berry phases, impose symmetry and sum rules, find the modes, and apply Gonze and Lee's formulas."}, "notes": ["Our DFT code calculated the response to a field and the vibrations at Γ by perturbation theory in RPBE, for the relaxed crystal."], "caution": "Some of these results are doubtful; see the notes after them.", "structure": {"cell": {"a": 34.483, "b": 7.927, "c": 6.636}, "sites": [["K", "4c", 0.0168, 0.25, 0.2274], ["K", "4c", 0.0807, 0.25, 0.668], ["K", "4c", 0.2182, 0.25, 0.3274], ["K", "4c", 0.2829, 0.25, 0.8306], ["Nb", "4c", 0.4052, 0.25, 0.3475], ["Nb", "4c", 0.449, 0.25, 0.8047], ["Nb", "8d", 0.1256, 0.0071, 0.2236], ["Nb", "8d", 0.1726, 0.0032, 0.7799], ["O", "4c", 0.12, 0.25, 0.2004], ["O", "4c", 0.1668, 0.25, 0.7583], ["O", "4c", 0.344, 0.25, 0.269], ["O", "4c", 0.38, 0.25, 0.6856], ["O", "4c", 0.4292, 0.25, 0.0994], ["O", "4c", 0.4527, 0.25, 0.5043], ["O", "4c", 0.4997, 0.25, 0.86], ["O", "8d", 0.0695, 0.5122, 0.2965], ["O", "8d", 0.1081, 0.5142, 0.8982], ["O", "8d", 0.1485, 0.0023, 0.4761], ["O", "8d", 0.1773, 0.0007, 0.0728], ["O", "8d", 0.2219, 0.5218, 0.7011]], "relaxed_in": "RPBE", "starting_structure": "a measured one from the Crystallography Open Database"}, "values": {"electronic_permittivity": 3.84, "static_permittivity": 39.4, "refractive_index": 1.96, "birefringence": 0.258, "lowest_optical_vibration_at_Γ_in_cm⁻¹": 13, "highest_vibration_at_Γ_without_the_longitudinal_shift_in_cm⁻¹": 873, "highest_vibration_at_Γ_with_the_longitudinal_shift_in_cm⁻¹": 882}, "notes_on_the_results": {"notes": ["Electronic permittivity ε∞, with the ions held: 3.22 along a, 4.21 along b and 4.09 along c, with a mean of 3.84. Well below the gap and above the vibrations, the mean gives a refractive index of 1.960, and the birefringence is 0.258.", "Born charges in e, as means over directions, with their range over an element's sites: K +1.31 to +1.33, Nb +4.79 to +6.34, O −3.22 to −1.80.", "Static permittivity, with the ions free and the cell held: 10.7 along a, 80.8 along b and 26.8 along c, with a mean of 39.4. Of the 35.6 that the ions add to the mean, 9.02 comes from the vibration at 50 cm⁻¹ (kinetic energy 86% Nb), 5.91 from that at 132 cm⁻¹ (48% O, 42% Nb and 10% K) and 3.08 from that at 84 cm⁻¹ (66% Nb, 20% K and 15% O). The polar vibrations' mean frequency, weighted by what each adds and taken over inverse squares, is 76 cm⁻¹.", "Optical vibrations at Γ, without the longitudinal shift, run from 13 to 873 cm⁻¹, and number 321. The lowest one's kinetic energy is 58% Nb, 30% O and 12% K, and the highest one's 85% O and 15% Nb. With the field that a long polar wave brings, the highest frequency in any direction is 882 cm⁻¹.", "The lowest frequency is too near zero to tell whether the crystal would distort, since for such a vibration a real one under 20 cm⁻¹ can't be told from an imaginary one."], "on_the_method": {"caveats": ["The lowest frequency is too near zero to tell whether the crystal would distort, since for such a vibration a real one under 20 cm⁻¹ can't be told from an imaginary one."]}}, "run_times": {"this_calculation": ["Our DFT code, RPBE DFPT Γ-point phonons, permittivity and Born charges with their ground state (108 atoms, 12 k-points, further k-points of its own for the field's response): 46 min on 16 vCPUs (AMD EPYC)."]}}